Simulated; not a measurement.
{"formula": "C14H13NO", "space_group": "Pc", "property": "band gap", "method": {"name": "HSE06, without phonons or spin–orbit coupling, but for the values that name the coupling", "program": "dft", "known_error": ""}, "notes": ["Coordinates of k are in the reciprocal axes of the conventional cell."], "values": {"band_gap_eV": 3.1, "gap_type": "direct", "valence_top_at": "zone-boundary point k = (0.5, 0, 0)", "conduction_bottom_at": "zone-boundary point k = (0.5, 0, 0)", "least_direct_gap_eV": 3.1, "band_gap_with_spin_orbit_eV": 3.1}, "structure": {"cell": {"a": 12.809, "b": 5.155, "c": 7.888, "beta": 97.27}, "sites": [["C", "2a", 0, 0.029, 0], ["C", "2a", 0.0024, 0.4175, 0.8308], ["C", "2a", 0.1043, 0.0669, 0.0637], ["C", "2a", 0.1073, 0.4533, 0.8956], ["C", "2a", 0.1611, 0.2802, 0.013], ["C", "2a", 0.2709, 0.3279, 0.0767], ["C", "2a", 0.3297, 0.1881, 0.1981], ["C", "2a", 0.4402, 0.2261, 0.2611], ["C", "2a", 0.4901, 0.046, 0.3778], ["C", "2a", 0.5015, 0.4302, 0.2094], ["C", "2a", 0.596, 0.0648, 0.4392], ["C", "2a", 0.6072, 0.4502, 0.2704], ["C", "2a", 0.6559, 0.2674, 0.3852], ["C", "2a", 0.9482, 0.2032, 0.8825], ["H", "2a", 0.1416, 0.0747, 0.6535], ["H", "2a", 0.1489, 0.3798, 0.3543], ["H", "2a", 0.3062, 0.4921, 0.0181], ["H", "2a", 0.2937, 0.0246, 0.256], ["H", "2a", 0.4446, 0.1135, 0.9196], ["H", "2a", 0.4669, 0.4231, 0.621], ["H", "2a", 0.6322, 0.0793, 0.0285], ["H", "2a", 0.6527, 0.3881, 0.7313], ["H", "2a", 0.7847, 0.2421, 0.5664], ["H", "2a", 0.7961, 0.4538, 0.4104], ["H", "2a", 0.8195, -0.0022, 0.8582], ["H", "2a", 0.9591, 0.1397, 0.5394], ["H", "2a", 0.9633, 0.4457, 0.239], ["O", "2a", 0.8454, 0.1677, 0.8165], ["N", "2a", 0.7652, 0.2802, 0.4395]], "relaxed_in": "r²SCAN+rVV10", "starting_structure": "a measured one from the Crystallography Open Database"}, "ground_state": {"method": "r²SCAN+rVV10", "program": "dft", "energy_above_hull_meV_per_atom": 157, "band_gap_eV": 2.42, "magnetic_order": "none"}, "notes_on_the_results": {"notes": ["Spin–orbit coupling doesn't change the gap in r²SCAN on this structure, and so is taken not to change HSE06's."]}, "run_times": {"this_property": ["HSE06 single point with band energies (58 atoms, 18 k-points, bands at 7 k-points): 50 s on 16 vCPUs (AMD EPYC).", "r²SCAN single point, 2 runs (58 atoms): 9 s (18 k-points) and 18 s (80 k-points) on 16 vCPUs (AMD EPYC).", "r²SCAN single point with band energies, 2 runs (58 atoms, 18 k-points): 19 s (bands at 28 k-points) and 26 s (bands at 72 k-points) on 16 vCPUs (AMD EPYC).", "r²SCAN+SOC single point with band energies (58 atoms, 18 k-points, with a search for the band edges over many further k-points): 1.8 min on 16 vCPUs (AMD EPYC).", "Together these used 61 vCPU-minutes.", "Of these, the runs added for a study of the band edges with spin–orbit coupling (methods run: r²SCAN, r²SCAN+SOC) used 48 vCPU-minutes.", "A calculation may also rest on runs that weren't added for it."]}}